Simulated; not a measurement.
{"formula": "Li6NI2F", "space_group": "Pmmn", "property": "effective masses", "method": {"name": "r²SCAN without spin–orbit coupling or phonons, as the bare bands' conductivity masses, averaged over each edge's carriers at 300 K", "program": "The DFT code and BoltzTraP2 26.3.1", "known_error": "We have no test on bands as narrow as its holes', whose masses depend strongly on the functional, and whose real carriers often hop as small polarons, while in our tests the electrons' masses of 12 semiconductors were 8% off HSE06's."}, "notes": ["A carrier's mass is the harmonic mean over directions.", "The distance to the next band is the least at one k-point, among the states within 0.1 eV of the edge.", "Spin–orbit coupling on its heavy atoms can change the masses markedly.", "Coordinates of k are in the reciprocal axes of the conventional cell.", "The remaining notes are on the crystal's structure and ground state.", "The gap in r²SCAN is typically 20 to 30% too narrow, by our tests."], "structure": {"origin_choice": 2, "cell": {"a": 6.295, "b": 7.944, "c": 7.024}, "sites": [["Li", "4e", 0.25, 0.4985, 0.1943], ["Li", "4f", 0.0274, 0.25, 0.9938], ["Li", "4f", 0.0432, 0.25, 0.3784], ["N", "2a", 0.25, 0.25, 0.1826], ["I", "4e", 0.25, 0.0111, 0.693], ["F", "2b", 0.25, 0.75, 0.1262]], "relaxed_in": "r²SCAN", "starting_structure": "a calculated one from the Alexandria database"}, "values": {"electron_mass_mₑ": 0.39, "electron_masses_by_direction_mₑ": {"along c": 0.34, "along a": 0.37, "along b": 0.5}, "electron_density_of_states_mass_mₑ": 0.39, "effective_density_of_conduction_states_at_300_K_per_cm3": 6.1e+18, "conduction_bottom_at": "Γ", "distance_to_the_next_conduction_band_eV": 0.75, "hole_mass_mₑ": 4.3, "hole_masses_by_direction_mₑ": {"along c": 2.5, "along a": 5.2, "along b": 9.3}, "hole_density_of_states_mass_mₑ": 8.0, "effective_density_of_valence_states_at_300_K_per_cm3": 5.7e+20, "valence_top_at": "near k = (0.37, 0, 0)", "distance_to_the_next_valence_band_eV": 0.0}, "ground_state": {"method": "r²SCAN", "program": "dft", "energy_above_hull_meV_per_atom": 78, "magnetic_order": "none"}, "run_times": {"this_property": ["r²SCAN single point with band energies, 6 runs (20 atoms, 36 k-points): from 5 s (bands at 39 k-points) to 21 s (bands at 320 k-points) on 16 vCPUs, summing to 74 s.", "r²SCAN single point with band energies (20 atoms, 36 k-points, bands at 1 k-point): 10 s on 4 vCPUs (Intel Xeon).", "BoltzTraP2, band interpolation and Boltzmann transport (20 atoms, 7 bands, 511 irreducible k-points): 11 s on 4 vCPUs (AMD EPYC).", "Together these used 21 vCPU-minutes."]}}